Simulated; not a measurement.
{"formula": "Ba3Fe3TaSi2O14", "space_group": "P321", "property": "lattice thermal conductivity", "of": {"temperature_K": 300}, "method": {"name": "the phonons' Boltzmann equation with three-phonon, four-phonon and isotope scattering but none by spins, and wave-like tunnelling between branches, on forces from r²SCAN+U", "program": "The DFT code, phono3py 4.13 and FourPhonon 1.3, with our own scripts for the force constants", "known_error": "In our test of r²SCAN near 300 K on 44 crystals that are bonded in three dimensions, it lay typically 13% above single crystals' measured values and 50% above polycrystals', and one in ten was off by a factor of 2. None of those was a metal or a magnet, or held hydrogen."}, "notes": ["The crystal is taken as perfectly ordered, and any mixing of its elements on one kind of site, as in a solid solution, would usually lower the conductivity, and greatly if their masses differ widely.", "The conductivity is a mean over directions, for the perfect lattice as it is at 0 K, whether or not that survives to this temperature.", "The force constants were fitted to the forces in 62 randomly displaced supercells, with Born charges found by perturbation theory with PBEsol+U, on the crystal as relaxed in that, with a U of 3.5 eV on Fe.", "The strongest bonds set the cubic forces' share, which says little of a loosely held atom.", "The carriers' medians are weighted by the heat that each mode carries, and that of the free path needn't be the product of the other two. These medians follow whichever modes still carry the heat, so more scattering can raise them.", "Branches are counted from the lowest at each wavevector.", "The phonons' mesh has 225 wavevectors, and a listed mode's share of the heat is that of all its equivalent wavevectors together. The modes nearest Γ also stand for the longer waves that the mesh misses, so their shares, and those of the lowest frequencies, depend on the mesh.", "Tunnelling between branches is in the conductivity, and is left out of the shares of the heat and of the medians.", "The grains' walls are taken to scatter every phonon. The values by axis within one grain have the bulk crystal's tunnelling.", "An element's sites are numbered in the order in which the structure lists them.", "The heat capacity and the diffusivity too are the vibrations' alone.", "Wavevectors q are in the reciprocal axes of the conventional cell.", "The values leave out spin–orbit coupling.", "The remaining notes are on the crystal's structure and ground state.", "In our tests on oxides, the gap in r²SCAN with a U missed measured ones by 0.5 eV on average, and was about as often too wide as too narrow.", "r²SCAN+U can choose the wrong magnetic order, or give one to a crystal that really has none."], "caution": "The crystal's structure or ground state is in some doubt; see the notes after the results.", "structure": {"cell": {"a": 8.58, "c": 5.248}, "sites": [["Ba", "3e", 0.4321, 0, 0], ["Fe", "3f", 0.7477, 0, 0.5], ["Ta", "1a", 0, 0, 0], ["Si", "2d", "1/3", "2/3", 0.5231], ["O", "2d", "1/3", "2/3", 0.2187], ["O", "6g", 0.101, 0.2158, 0.2233], ["O", "6g", 0.177, 0.7017, 0.6473]], "relaxed_in": "r²SCAN+U (U = 2.5 eV on Fe)", "starting_structure": "a calculated one from the Materials Project"}, "values": {"conductivity_W_per_m_K": 2.0, "conductivity_by_axis_W_per_m_K": {"a": 1.6, "b": 1.6, "c": 2.7}, "isotopically_pure_conductivity_W_per_m_K": 2.0, "conductivity_in_100_nm_grains_W_per_m_K": 1.6, "conductivity_by_axis_within_one_100_nm_grain_W_per_m_K": {"a": 1.3, "b": 1.3, "c": 2.1}, "frequency_below_which_heat_is_carried_in_100_nm_grains_cm-1": {"50%": 49, "90%": 245}, "percent_of_heat_by_the_lowest_three_branches_in_100_nm_grains": 67, "lattice_thermal_diffusivity_mm2_per_s": 0.94, "isochoric_heat_capacity_MJ_per_m3_K": 2.13, "heat_carriers": {"median_free_path_nm": 25, "median_speed_km_per_s": 2.4, "median_lifetime_ps": 7.6, "percent_of_heat_capacity_that_carries_half_the_heat": 0.55}, "frequency_below_which_heat_is_carried_cm-1": {"50%": 44, "90%": 212}, "percent_of_heat_by_frequency_cm-1": {"0 to 50": 60, "50 to 100": 21, "100 to 150": 5, "150 to 200": 3, "200 to 250": 3, "250 to 300": 1, "300 to 350": 1, "350 to 400": 0, "400 to 450": 0, "over 450": 5}, "percent_of_heat_by_branch": {"1": 24, "2": 29, "3": 22, "4": 2, "5": 1, "6": 1, "7 to 69": 20}, "modes_that_carry_the_most_heat": [{"branch": 2, "at": "q = (1/5, 0, 0)", "equivalent_wavevectors": 6, "frequency_cm-1": 27, "speed_km_per_s": 2.8, "lifetime_ps": 23, "percent_of_heat": 7.0}, {"branch": 1, "at": "q = (1/5, 0, 0)", "equivalent_wavevectors": 6, "frequency_cm-1": 23, "speed_km_per_s": 2.5, "lifetime_ps": 25, "percent_of_heat": 6.3}, {"branch": 3, "at": "q = (0, 0, 1/9)", "equivalent_wavevectors": 2, "frequency_cm-1": 39, "speed_km_per_s": 5.3, "lifetime_ps": 18, "percent_of_heat": 5.6}, {"branch": 3, "at": "q = (1/5, 0, 0)", "equivalent_wavevectors": 6, "frequency_cm-1": 43, "speed_km_per_s": 4.1, "lifetime_ps": 8.0, "percent_of_heat": 5.4}, {"branch": 2, "at": "q = (1/5, 0, 1/9)", "equivalent_wavevectors": 6, "frequency_cm-1": 29, "speed_km_per_s": 2.3, "lifetime_ps": 22, "percent_of_heat": 3.9}, {"branch": 1, "at": "q = (0, 1/5, 1/9)", "equivalent_wavevectors": 6, "frequency_cm-1": 29, "speed_km_per_s": 2.6, "lifetime_ps": 17, "percent_of_heat": 3.8}, {"branch": 3, "at": "q = (0, 1/5, 1/9)", "equivalent_wavevectors": 6, "frequency_cm-1": 57, "speed_km_per_s": 4.1, "lifetime_ps": 6.5, "percent_of_heat": 3.5}, {"branch": 2, "at": "q = (0, 1/5, 1/9)", "equivalent_wavevectors": 6, "frequency_cm-1": 33, "speed_km_per_s": 2.7, "lifetime_ps": 14, "percent_of_heat": 3.5}], "heat_capacity_weighted_anharmonic_linewidth_percent_of_frequency": 3.0, "cubic_forces_at_classical_thermal_displacements_percent_of_harmonic": 16, "four_phonon_percent_of_heat_carrying_phonons_scattering": 9, "tunnelling_percent_of_conductivity": 21}, "ground_state": {"method": "r²SCAN+U", "program": "dft", "energy_above_hull_meV_per_atom": 0, "magnetic_order": "ferrimagnetic", "kind_of_order_is_decided_in_this_method": false}, "notes_on_the_results": {"notes": ["The forces are those of the ferrimagnetic state that was calculated, at 0 K. Its spins then have less symmetry than the crystal, so the fit averages the force constants over their domains, and misses the harmonic forces by 0.4%. Heat that the spins carry is left out, and so is their scattering of phonons. That scattering would lower the lattice's part, above all where the spins are disordered. In our test at 300 K, MnF₂, MnO and MnTe, and NiO and Fe₂O₃ with a U, came out at 0.7 to 1.4 times their measured conductivities, but Cr₂O₃ at 3.4 times.", "The conductivity would be 8% higher without four-phonon scattering, and unchanged in the relaxation-time approximation.", "Our own correction for the longest sound waves, which phono3py's mesh samples poorly, gives 15% of the conductivity.", "Tunnelling isn't calculated again for the mean values without four-phonon scattering, with one isotope of each element and in grains, but is held at 0.43 W/(m K).", "By the fitted force constants, the lowest optical mode at Γ is 66 cm⁻¹, with 46% of its kinetic energy on O (44% on O2), 28% on Ta and 24% on Ba; and the lowest mode of the waves that double the cell, at M, is 47 cm⁻¹, with 39% of its kinetic energy on Ta, 38% on O (34% on O2), 11% on Fe and 11% on Ba.", "A separate calculation of its harmonic spectrum, by frozen waves, found no imaginary mode at its own wavevectors.", "The remaining notes are on the crystal's structure and ground state.", "The magnetic order is undecided, since most of the net moment is that of Fe spins, alone or in chains or layers, on which the other spins' couplings largely cancel, and no order was obtained that differs only in that these alternate.", "A non-collinear magnetic order, of which none was calculated, is likely to be lower."]}, "run_times": {"this_property": ["Drawing of randomly displaced supercells: 2 s on 4 vCPUs (Intel Xeon).", "r²SCAN+U single point, 66 runs (spin-polarised): from 17 s (69 atoms, 4 k-points) to 2.1 min (115 atoms, 2×2×2 k-mesh) on 16 vCPUs (AMD EPYC), summing to 39 min.", "PBEsol+U single point (23 atoms, 36 k-points, spin-polarised): 39 s on 4 vCPUs (AMD EPYC).", "PBEsol+U single point (23 atoms, 120 k-points, spin-polarised): 29 s on 16 vCPUs (AMD EPYC).", "PBEsol+U relaxation (23 atoms, 36 k-points, spin-polarised, 8 steps): 29 s on 16 vCPUs (AMD EPYC).", "PBEsol+U single point with band energies, 3 runs (23 atoms, 120 k-points, spin-polarised): from 29 s (bands at 15 k-points) to 59 s (bands at 79 k-points) on 16 vCPUs (AMD EPYC), summing to 2.0 min.", "PBEsol+U DFPT permittivity and Born charges with their ground state (23 atoms, 48 k-points, 360-point k-mesh for the field's response in a reduced basis, spin-polarised): 10 min on 32 vCPUs (AMD EPYC).", "phono3py and FourPhonon, phonon Boltzmann transport with three-phonon scattering and randomly sampled four-phonon processes, after a fit of force constants to given forces (23 atoms, 225 three-phonon q-points): 3.0 min on 16 vCPUs (Intel Xeon).", "Together these used 17 vCPU-hours."]}}